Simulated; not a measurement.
{"formula": "Cd3BeSe4", "space_group": "P-43m", "property": "point defect", "of": {"defect": "interstitial H"}, "method": {"name": "DD-RSH-CAM supercell at one k-point, with the atoms held where r²SCAN+rVV10 left them after a search in PBEsol, and corrected for its size", "program": "VASP 6.6.1, with our DFT code for the band gap and the permittivities, and pydefect 0.10.1 for the correction", "known_error": "Hydrogen's levels were 0.13 eV from measured ones on average in eight semiconductors."}, "notes": ["Charges from +1 to −1 were calculated, in a supercell of 48 atoms whose images lie 10.1 Å apart. There, at one mean-value k-point, away from Γ, VASP relaxed ten defect structures with PBEsol, and then, with r²SCAN+rVV10, the best at each charge that the defect held. A relaxation stops, often at its first step in the second functional, once it is predicted to gain under 4 meV more in the first or 8 meV in the second, and that gain is counted. One that runs out of steps may have up to 50 meV left. The size correction (after Kumagai and Oba) uses a static permittivity of 9.6.", "VASP then ran DD-RSH-CAM on four of the defect's structures and on the perfect cell, with the atoms held. Those are the states that were stable in r²SCAN or might become so, and the hybrid hasn't tested any other charge. The valence-band top is the perfect cell's highest level, moved by r²SCAN's step from its k-point to the true top, and the gap of 2.6 eV is DD-RSH-CAM's by our DFT code. DD-RSH-CAM's share of exact exchange falls from 100% at short range to 16% at long range, which is the inverse of the crystal's electronic permittivity, and is half way between at 0.4 Å.", "Only its likeliest places were calculated, so a lower one may have been missed. Only the nearest neighbours are listed, so longer bonds may be left out.", "The remaining notes are on the crystal's structure and ground state.", "The gap in r²SCAN+rVV10 is typically 20 to 30% too narrow, by our tests."], "values": {"host_band_gap_eV": 2.6, "stable_charges": [1, -1], "transition_levels": [{"charges": "+1/-1", "above_valence_band_eV": 1.97, "below_conduction_band_eV": 0.63}]}, "structure": {"cell": {"a": 5.855}, "sites": [["Cd", "3c", 0, 0.5, 0.5], ["Be", "1a", 0, 0, 0], ["Se", "4e", 0.2238, 0.2238, 0.2238]], "relaxed_in": "r²SCAN+rVV10", "starting_structure": "a calculated one from the Alexandria database"}, "ground_state": {"method": "r²SCAN+rVV10", "program": "our DFT code", "energy_above_hull_meV_per_atom": 37, "magnetic_order": "none"}, "notes_on_the_results": {"notes": ["As the Fermi level rises through the gap, the defect's charge goes from +1 to −1. (+1/−1) lies 1.97 eV above the valence-band top and 0.63 eV below the conduction-band bottom. It takes more than one electron at once (negative U), and there the charge 0 lies 0.60 eV higher.", "Counting from the valence-band top, the study from r²SCAN+rVV10's energies, in HSE06's gap of 2.1 eV, has (+1/−1) at 1.48 eV. That puts (+1/−1) 0.64 eV below HSE06's conduction-band bottom.", "At a charge of +1, it has 1 Se at 1.48 Å, and one Se atom has moved 0.8 Å away from it. At a charge of −1, it has 1 Be at 1.42 Å, and one Be atom has moved 1.2 Å towards it."]}, "run_times": {"this_property": ["Our DFT code, r²SCAN DFPT permittivity and Born charges with their ground state (8 atoms, 5×5×5 k-mesh, further k-points of its own for the field's response): 50 s on 4 vCPUs (Intel Xeon 6975P-C).", "Our DFT code, RPA@r²SCAN dielectric matrix at one q-point with its ground state (8 atoms, 4 k-points, 837 empty bands, 150 eV screening cutoff): 11 s on 16 vCPUs (AMD EPYC).", "Our DFT code, DD-RSH-CAM single point (8 atoms, 54 k-points): 17 s on 16 vCPUs (AMD EPYC).", "Our DFT code, DD-RSH-CAM's screened stand-in single point with band energies (8 atoms, 54 k-points, bands at 1 k-point): 24 s on 16 vCPUs (AMD EPYC).", "Our DFT code, r²SCAN single point, 2 runs (8 atoms): 6 s (54 k-points) and 11 s (256 k-points) on 4 vCPUs (AMD EPYC).", "Our DFT code, r²SCAN single point with band energies, 2 runs (8 atoms, 54 k-points): 7 s (bands at 6 k-points) and 8 s (bands at 19 k-points) on 4 vCPUs (AMD EPYC).", "Our DFT code, HSE06 single point with band energies (8 atoms, 54 k-points, bands at 1 k-point): 24 s on 16 vCPUs (AMD EPYC).", "Our DFT code, r²SCAN single point with band energies (8 atoms, 5×5×5 k-mesh, bands at 4 k-points): 7 s on 4 vCPUs (AMD EPYC).", "Our DFT code, r²SCAN DFPT Γ-point phonons, permittivity and Born charges with their ground state (8 atoms, 5×5×5 k-mesh, further k-points of its own for the field's response): 39 s on 16 vCPUs (AMD EPYC).", "pydefect, finite-size charge corrections, 16 runs: 2 to 3 s each on 4 vCPUs (AMD EPYC), summing to 36 s.", "Its runs, timed or not, include those on the perfect crystal, and the semilocal search for the defect's structures."]}}